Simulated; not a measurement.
{"title": "Hydrogen transfer between ligands, on α-cristobalite SiO₂(101) with 4.9 single silanols per nm²: first Ta(NMe₂)₅ binds at O–H and loses NMe₂ as HNMe₂; and in this step one grafted NMe₂ takes a hydrogen from another and leaves as HNMe₂", "sort": "hydrogen transfer between ligands", "process": "Steps of this sort occur in a precursor's thermal decomposition, as in chemical vapour deposition. These molecules and this surface are one of many combinations that were calculated for comparison, and need not be a working process.", "equation": "O–Ta(NMe₂)₄* → O–Ta(NMe₂)₂(NMeCH₂)* + HNMe₂", "notation": "A star marks what is bound to the surface. The atoms before a grafted atom count the surface's hydrogens that its ligands have taken, and it may be bonded to more. NMe₂ is dimethylamido.", "surface": "α-cristobalite SiO₂(101) with 4.9 single silanols per nm², carrying the product of O–H* + Ta(NMe₂)₅ → O–Ta(NMe₂)₄* + HNMe₂. Its Ta atom is bonded to one O of the face's own", "molecules": ["Ta(NMe₂)₅, pentakis(dimethylamido)tantalum (PDMAT)", "HNMe₂, dimethylamine"], "series": [{"series": "on α-cristobalite SiO₂(101) with 4.9 single silanols per nm²: first M(NMe₂)₅ binds at O–H and loses NMe₂ as HNMe₂; and in this step one grafted NMe₂ takes a hydrogen from another and leaves as HNMe₂", "what_changes": "the central atom M", "here": "Ta"}, {"series": "on α-cristobalite SiO₂(101) with 4.9 single silanols per nm²: first a precursor of Ta binds at O–H and loses NMe₂ as HNMe₂; and in this step one grafted NMe₂ takes a hydrogen from another and leaves as HNMe₂", "what_changes": "the rest of the precursor", "here": "Ta(NMe₂)₅"}], "method": {"slab": "The slab was cut from the bulk crystal, with two sheets of tetrahedra. Its lowest layers are held at the bulk's places, and their cut bonds are capped with H. Its top was annealed with the learned potential PET-MAD-S 1.6, and r²SCAN+rVV10 then chose among several forms. The cell has r²SCAN+rVV10's own lattice constants. For this record DFT relaxed all but the 40 held atoms of the slab's 148 (TaSi₃₂C₈H₃₉N₄O₆₄), in a periodic cell of 12.86 by 12.86 Å at 99° (1.63 nm²) that is 27.5 Å high. Any DFT that went into making the slab beforehand, as for its lattice constants, was done in our DFT code, another plane-wave PAW code.", "dft": "Plane-wave PAW DFT in VASP 6.6.1, with a cutoff of 500 eV, the Γ point alone, Gaussian smearing of 0.01 eV and a dipole correction. Each gas is one molecule in a box, at the same cutoff. The PAW datasets are VASP's C_GW_new, H_GW, N_GW_new, O_GW_new, Si and Ta_sv_GW, whose projectors are applied in real space on slabs. Structures were converged on r²SCAN+rVV10's own forces, to 0.03 eV/Å unless a doubt says otherwise, by our optimiser, in which a learned potential only chooses the next point. Each energy is then a single point from a fresh start, with its total moment held at a whole number. Where a closed shell on a slab had orbitals that polarise easily, or a narrow gap, a start with opposed moments was tried too, and a triplet if that won, if the gap was narrow or, in r²SCAN+rVV10, if one atom had filled and empty levels close together. A molecule with a small gap was tried at other total moments. Other methods began from r²SCAN+rVV10's moments, and on a slab kept an open shell's total. The lowest state is given, and that search can miss a lower one. The values in HSE06-D3(BJ), rev-vdW-DF2 and RPBE are such single points on r²SCAN+rVV10's structures, and not those methods' own minima or saddles. RPBE has no dispersion term, so can put a state that dispersion binds, as it does a large adsorbed molecule, far too high. Short launches in RPBE start each run, seed its spins, and print the charges of r²SCAN+rVV10's orbitals, which they then hold still. Their energies and forces, of which VASP can warn, aren't used.", "search": "Paths were searched with the potential PET-MAD (PET-MAD-S 1.6, learned from r²SCAN without spin), with D3(BJ) added. From 6 choices of reacting atoms it relaxed 224 poses with the bonds half made, tried to climb from 32 of them to saddles, and drove the bonds from 20 other starts, and found 52 paths, repeats included. A second learned potential made 165 further searches for saddles. 8 of the lowest paths were then tried in DFT. The record gives one that runs downhill from the gas if there is one, and otherwise the lowest, preferring those without side reactions. Each saddle has a negative curvature in DFT, and was followed down on both sides. A lower path, or another reaction altogether, may exist.", "clusters": "A value “on a cluster” is the slab's in HSE06-D3(BJ), plus the named method's less HSE06-D3(BJ)'s on C3H15N4OTa, which is cut from each structure around the reacting atoms, with H on its 6 cut bonds. A gas is its own cluster. Those runs are PySCF's, all-electron and scalar-relativistic (X2C), with density fitting and no counterpoise correction. The functionals are in x2c-TZVPPall with added diffuse functions, and the VV10 and rVV10 terms are evaluated on densities that were converged without them. Whatever the cluster leaves out, such as most of a molecule's binding by dispersion, stays the hybrid's. As a test of the cut, the change from r²SCAN+rVV10 to HSE06-D3(BJ) in the barrier differs by 0.05 eV between cluster and slab, or 3% of that value. In six other cases, ωB97M-V's values on a cluster lay a mean 0.07 eV (6%) from its values on the whole slab in our DFT code, mostly binding more, and 0.19 eV (25%) for one adsorption.", "zero_point_terms": "They are harmonic, from the vibrations of 18 atoms at and around the reacting bonds, with all the others held. Each is for r²SCAN+rVV10's own states, and needn't suit a method whose value is between others. DFT's are from central differences of 0.03 Å, which soften the turning of an X–H, so that a free H₂'s or HF's reads up to about 200i cm⁻¹. "}, "known_errors": ["This sort of step hasn't been checked against measurements. Where 17 of our saddles' energies from the gas were set against experiments, mostly for small molecules on silicon and metals, r²SCAN+rVV10 was off by 0.38 eV on average (70% of their mean size), and too low in 16. On the same structures the error was 0.30 eV (55%) in rev-vdW-DF2, 0.28 eV (51%) in RPBE. These checks, and any counts of repeated searches, are from calculations in our DFT code, another code. On our DFT code's structures for 81 cases, VASP's barriers and energies differed from that code's by a mean 0.016 eV in r²SCAN+rVV10 (1.4% of their mean size), by 0.009 eV or less in HSE06-D3(BJ) and RPBE (under 1%), and by 0.031 eV in rev-vdW-DF2 (3%). In the 38 quickest of 64 cases that were repeated whole, r²SCAN+rVV10's values differed by a median 0.013 eV (1%). But three of those searches ended with another path or site, and had values up to fourfold, or 1.5 eV, apart.", "In 97 random steps of this kind, searched with one potential, a second search with twice the tries found a path more than 0.1 eV lower, or one with no barrier, in 16, where barriers averaged 0.9 eV. Three slower ones hadn't ended, and neither search can find a mechanism that wasn't among its routes.", "In our DFT code, a finer k-mesh moved barriers and reaction energies by under 0.01 eV on average (under 1%), and by 0.17 eV at most.", "Energies are electronic ones, extrapolated to no smearing, with no zero-point, thermal or entropy terms and no spin–orbit coupling. They hold for this slab and coverage, and the slab's size wasn't varied for this case."], "reacting_bonds": {"site_and_mechanism": "from a CH₃ bonded to one N", "bonds_to_form": ["H134–N141", "Ta112–C131"], "bonds_to_break": ["C131–H134"], "bonds_free_to_break_or_stay": ["Ta112–N141"]}, "outcome": "One saddle was found on the path.", "values": [{"quantity": "barrier", "definition": "The energy of the saddle less that of the surface before the step. The path itself starts 0.05 eV above the latter, and no barrier between those two was calculated.", "eV": {"r²SCAN+rVV10": 1.59, "HSE06-D3(BJ)": 1.54, "rev-vdW-DF2": 1.5, "RPBE": 1.44, "ωB97M-V on a cluster": 1.64}, "agreement": "The slab's 3 methods with dispersion span 0.09 eV, or 6% of r²SCAN+rVV10's value.", "zero_point_term_to_add_eV": {"r²SCAN+rVV10": -0.14}}, {"quantity": "reverse barrier", "definition": "The energy of the saddle less that of the path's end.", "eV": {"r²SCAN+rVV10": 0.75, "HSE06-D3(BJ)": 0.81, "rev-vdW-DF2": 0.7, "RPBE": 0.79, "ωB97M-V on a cluster": 0.96}, "agreement": "The slab's 3 methods with dispersion span 0.11 eV, or 15% of r²SCAN+rVV10's value.", "zero_point_term_to_add_eV": {"r²SCAN+rVV10": -0.16}}, {"quantity": "reaction energy", "definition": "The energy of the products apart less that of the surface before the step. It's negative where the step releases energy. The surface after was relaxed from this path's end, and may not be in its lowest form.", "eV": {"r²SCAN+rVV10": 1.44, "HSE06-D3(BJ)": 1.18, "rev-vdW-DF2": 1.32, "RPBE": 0.25, "ωB97M-V on a cluster": 1.2}, "agreement": "The slab's 3 methods with dispersion agree on the sign, and span 0.26 eV, or 18% of r²SCAN+rVV10's value. RPBE, without dispersion, has the same sign as r²SCAN+rVV10.", "zero_point_term_to_add_eV": {"r²SCAN+rVV10": -0.05}}, {"quantity": "reaction energy to the lowest product found", "definition": "The same equation's energy, to the lowest product of a separate search over sites and conformers, which a learned potential proposed and DFT relaxed. No path to that product was calculated. This case's series take this value. Its route or site, before it relaxed: from a CH₃ bonded to one N. In it Ta112 is bonded to O105, N123, N132, N114 and C113; C113 is bonded to H116, H118, N114 and Ta112.", "eV": {"r²SCAN+rVV10": 1.19, "HSE06-D3(BJ)": 0.97, "rev-vdW-DF2": 1.1, "RPBE": -0.03}, "agreement": "The slab's 3 methods with dispersion agree on the sign, and span 0.22 eV, or 18% of r²SCAN+rVV10's value."}, {"quantity": "reaction energy before anything leaves", "definition": "The energy of the path's end less that of the surface before the step.", "eV": {"r²SCAN+rVV10": 0.83, "HSE06-D3(BJ)": 0.73, "rev-vdW-DF2": 0.81, "RPBE": 0.66, "ωB97M-V on a cluster": 0.68}, "agreement": "The slab's 3 methods with dispersion agree on the sign, and span 0.10 eV, or 12% of r²SCAN+rVV10's value. RPBE, without dispersion, has the same sign as r²SCAN+rVV10.", "zero_point_term_to_add_eV": {"r²SCAN+rVV10": 0.03}}, {"quantity": "desorption energy of what leaves", "definition": "The energy of the products apart less that of the path's end. It includes the surface's relaxation afterwards, and no barrier to it was searched for.", "eV": {"r²SCAN+rVV10": 0.6, "HSE06-D3(BJ)": 0.46, "rev-vdW-DF2": 0.52, "RPBE": -0.41, "ωB97M-V on a cluster": 0.53}, "agreement": "The slab's 3 methods with dispersion agree on the sign, and span 0.14 eV, or 23% of r²SCAN+rVV10's value. RPBE, without dispersion, has the opposite sign to r²SCAN+rVV10.", "zero_point_term_to_add_eV": {"r²SCAN+rVV10": -0.08}}], "rate_constants": {"about": "log₁₀ of rates in s⁻¹ over one saddle at one site, by harmonic transition-state theory. Each takes its method's energies, and r²SCAN+rVV10's quantum vibrations of the atoms that the zero-point terms cover, with those under 50 cm⁻¹ raised to that. The spread is that of the methods with dispersion. It isn't the whole error, since tunnelling, other paths, anharmonic motion and the other atoms' entropy are left out. None is given where a barrier is too low for the theory, or from a molecule that the method binds by under 3kT. They haven't been checked against measurements, and aren't rates of growth or etching.", "tables": [{"of": "From the surface before the step over the saddle.", "rates": [{"celsius": 100, "log10_per_second": {"r²SCAN+rVV10": -6.9, "HSE06-D3(BJ)": -6.2, "rev-vdW-DF2": -5.8, "RPBE": -5.0, "ωB97M-V on a cluster": -7.6}, "spread_in_decades": 1.8}, {"celsius": 200, "log10_per_second": {"r²SCAN+rVV10": -2.7, "HSE06-D3(BJ)": -2.2, "rev-vdW-DF2": -1.8, "RPBE": -1.2, "ωB97M-V on a cluster": -3.2}, "spread_in_decades": 1.4}, {"celsius": 300, "log10_per_second": {"r²SCAN+rVV10": 0.0, "HSE06-D3(BJ)": 0.5, "rev-vdW-DF2": 0.7, "RPBE": 1.3, "ωB97M-V on a cluster": -0.4}, "spread_in_decades": 1.1}, {"celsius": 400, "log10_per_second": {"r²SCAN+rVV10": 2.0, "HSE06-D3(BJ)": 2.3, "rev-vdW-DF2": 2.6, "RPBE": 3.0, "ωB97M-V on a cluster": 1.6}, "spread_in_decades": 1.0}]}, {"of": "Backwards from the path's end over the saddle. The molecule can desorb instead, so this doesn't rank gases by how readily they react.", "rates": [{"celsius": 100, "log10_per_second": {"r²SCAN+rVV10": 4.6, "HSE06-D3(BJ)": 3.8, "rev-vdW-DF2": 5.3, "RPBE": null, "ωB97M-V on a cluster": 1.8}, "spread_in_decades": 3.5}, {"celsius": 200, "log10_per_second": {"r²SCAN+rVV10": 6.3, "HSE06-D3(BJ)": 5.7, "rev-vdW-DF2": 6.9, "RPBE": null, "ωB97M-V on a cluster": 4.1}, "spread_in_decades": 2.8}, {"celsius": 300, "log10_per_second": {"r²SCAN+rVV10": 7.5, "HSE06-D3(BJ)": 7.0, "rev-vdW-DF2": 7.9, "RPBE": null, "ωB97M-V on a cluster": 5.6}, "spread_in_decades": 2.3}, {"celsius": 400, "log10_per_second": {"r²SCAN+rVV10": 8.3, "HSE06-D3(BJ)": 7.8, "rev-vdW-DF2": 8.7, "RPBE": null, "ωB97M-V on a cluster": 6.7}, "spread_in_decades": 2.0}]}]}, "notes": ["HSE06-D3(BJ)'s exact exchange is on VASP's coarser grid (PRECFOCK = Fast). "], "states": {"about": "All of these are r²SCAN+rVV10's, unless a key names another method. An atom's number is its place in the cell, and a bonded neighbour is any atom within about 1.3 times the sum of the covalent radii, which at a saddle can be a mere contact. Energies count from the surface before the step, with any arriving gas far away. An imaginary wavenumber is from DFT's curvature along a direction that the optimiser's model gave, so its size is roughly a lower limit. Stiff vibrations are the harmonic ones above 1300 cm⁻¹, of the atoms around the reacting bonds alone. A slab's gap and edges are those of the whole thin slab at its k-points, surface states and underside included, so they aren't the material's own. Where a molecule has no bound empty level, its LUMO is a state of its box. The dipole is the whole cell's, and is positive where its positive end is on top. Bader's charges are from VASP's smooth valence density, in basins that critic2 found, and in tests lay up to 0.23 e from those of our DFT code (about 6% of Si's, and 10% of H's). ", "in_order": [{"state": "the surface before the step", "is": "a minimum", "energy_eV": 0.0, "lengths_Å": {"H134–N141": 3.29, "Ta112–C131": 2.99, "C131–H134": 1.09, "Ta112–N141": 2.03}, "bonded_neighbours_Å": {"Ta112": "N132 1.95, N123 1.98, N141 2.03, N114 2.07, O105 2.02", "C131": "H134 1.09, H135 1.10, H136 1.10, N132 1.45", "H134": "C131 1.09", "N141": "C140 1.45, C142 1.45, Ta112 2.03"}, "bader_charges_e": {"Ta112": 2.62, "C131": 0.37, "H134": 0.03, "N141": -1.26}, "gap_eV": {"r²SCAN+rVV10": 3.81, "HSE06-D3(BJ)": 4.72}, "band_edges_from_the_vacuum_eV": {"r²SCAN+rVV10": {"highest_filled": -5.08, "lowest_empty": -1.26}, "HSE06-D3(BJ)": {"highest_filled": -5.68, "lowest_empty": -0.96}}, "dipole_e_Å": 0.61}, {"state": "the path's start", "is": "a minimum", "energy_eV": 0.05, "lengths_Å": {"H134–N141": 2.96, "Ta112–C131": 3.04, "C131–H134": 1.09, "Ta112–N141": 2.04}}, {"state": "the saddle", "is": "a saddle", "energy_eV": 1.59, "lengths_Å": {"H134–N141": 1.35, "Ta112–C131": 2.41, "C131–H134": 1.44, "Ta112–N141": 2.24}, "angles_deg": {"C131–H134–N141": 149, "Ta112–N141–H134": 67, "H134–C131–Ta112": 61, "N141–Ta112–C131": 70}, "imaginary_wavenumber_per_cm": 1433, "bonded_neighbours_Å": {"Ta112": "N132 1.91, N123 1.99, N114 2.04, N141 2.24, O105 1.97, H134 2.12, C131 2.41", "C131": "H135 1.10, H136 1.10, N132 1.45, Ta112 2.41", "H134": "N141 1.35, Ta112 2.12", "N141": "H134 1.35, C142 1.45, C140 1.46, Ta112 2.24"}, "bader_charges_e": {"Ta112": 2.61, "C131": 0.05, "H134": 0.32, "N141": -1.26}, "gap_eV": {"r²SCAN+rVV10": 3.16, "HSE06-D3(BJ)": 4.1}, "dipole_e_Å": 0.45}, {"state": "the path's end", "is": "a minimum", "energy_eV": 0.83, "lengths_Å": {"H134–N141": 1.02, "Ta112–C131": 2.23, "C131–H134": 2.39, "Ta112–N141": 2.43}, "bonded_neighbours_Å": {"Ta112": "N132 1.93, N123 2.01, N114 2.05, N141 2.43, O105 1.94, C131 2.23", "C131": "H135 1.10, H136 1.10, N132 1.42, Ta112 2.23", "H134": "N141 1.02", "N141": "H134 1.02, C142 1.47, C140 1.47, Ta112 2.43"}, "bader_charges_e": {"Ta112": 2.55, "C131": 0.1, "H134": 0.43, "N141": -1.19}, "gap_eV": {"r²SCAN+rVV10": 3.62, "HSE06-D3(BJ)": 4.28}, "dipole_e_Å": 0.84}, {"state": "the surface after the step", "is": "a minimum", "lengths_Å": {"Ta112–C131": 2.17}, "stiff_vibrations_per_cm": [1486, 2975, 3035], "bonded_neighbours_Å": {"Ta112": "N132 1.91, N123 1.97, N114 2.03, O105 1.95, C131 2.17", "C131": "H135 1.10, H136 1.10, N132 1.43, Ta112 2.17"}, "bader_charges_e": {"Ta112": 2.48, "C131": 0.09}, "gap_eV": {"r²SCAN+rVV10": 4.19, "HSE06-D3(BJ)": 4.98}, "band_edges_from_the_vacuum_eV": {"r²SCAN+rVV10": {"highest_filled": -5.31, "lowest_empty": -1.12}, "HSE06-D3(BJ)": {"highest_filled": -5.92, "lowest_empty": -0.94}}, "dipole_e_Å": 0.44}, {"state": "the leaving gas", "is": "a molecule of C₂H₇N", "lengths_Å": {"H134–N141": 1.01}, "bonded_neighbours_Å": {"H134": "N141 1.01", "N141": "H134 1.01, C142 1.45, C140 1.45"}, "bader_charges_e": {"H134": 0.4, "N141": -1.14}, "homo_lumo_gap_eV": {"r²SCAN+rVV10": 5.13, "HSE06-D3(BJ)": 5.61}}]}, "structures": {"about": "Positions in Å of the reacting groups and the atoms that hold them, with the vacuum along +z. The slab is periodic in its plane, so two bonded atoms may be printed a cell apart. The minima and saddles are r²SCAN+rVV10's.", "the path's start": "O105 4.79 11.71 14.29; Ta112 4.41 12.00 16.25; N114 2.73 10.85 16.10; N123 6.28 11.37 16.60; C131 3.17 14.76 16.56; N132 4.28 13.95 16.10; H134 2.36 14.13 16.95; H135 2.76 15.36 15.74; H136 3.49 15.44 17.37; C140 4.60 13.14 19.10; N141 4.05 12.09 18.25; C142 3.53 11.04 19.11; H143 5.00 13.95 18.49; H144 3.82 13.55 19.77; H145 5.41 12.76 19.74; H146 4.27 10.74 19.87; H147 2.64 11.37 19.66; H148 3.28 10.15 18.53", "the saddle": "O105 4.75 11.65 14.22; Ta112 4.37 11.86 16.15; N114 2.64 10.79 16.08; N123 6.20 11.15 16.49; C131 3.12 13.76 16.96; N132 4.29 13.77 16.10; H134 3.31 12.62 17.82; H135 2.19 14.02 16.45; H136 3.27 14.41 17.83; C140 5.12 12.50 19.14; N141 4.15 11.73 18.38; C142 3.63 10.63 19.17; H143 5.39 13.41 18.60; H144 4.71 12.79 20.12; H145 6.05 11.93 19.32; H146 4.45 10.03 19.60; H147 3.03 11.00 20.02; H148 3.01 9.97 18.58", "the path's end": "O105 4.74 11.60 14.15; Ta112 4.50 11.69 16.08; N114 2.69 10.75 16.10; N123 6.16 10.61 16.48; C131 3.47 13.59 16.61; N132 4.85 13.57 16.26; H134 3.41 12.13 18.50; H135 2.82 14.11 15.89; H136 3.25 13.95 17.64; C140 5.31 12.34 19.18; N141 4.26 11.57 18.49; C142 3.99 10.32 19.21; H143 5.39 13.32 18.73; H144 5.10 12.43 20.25; H145 6.26 11.82 19.04; H146 4.92 9.75 19.31; H147 3.60 10.51 20.21; H148 3.27 9.71 18.66"}, "run_times": ["search for the lowest product with the learned potential PET-MAD and D3(BJ), 2 runs (148 to 158 atoms): 722 to 1,082 s each on 16 vCPUs (AMD EPYC).", "first guesses at the step's saddles with the learned potential PET-MAD and D3(BJ), 2 runs (148 to 158 atoms): 570 to 990 s each on 16 vCPUs (AMD EPYC, Intel Xeon).", "relaxations with a learned potential, and not DFT, 2 runs (138 to 148 atoms): 29 to 40 s each on one shared H100.", "checks of the proposed structures with the learned potential PET-MAD and D3(BJ), 3 runs (148 to 158 atoms): 78 to 391 s each on 8 vCPUs (AMD EPYC).", "search for the step's paths with the learned potential PET-MAD and D3(BJ) (148 atoms): 3,368 s on 16 vCPUs (AMD EPYC).", "searches for saddles and their ends with a learned potential, and not DFT, 3 runs (148 atoms): 20 to 62 s each on one shared H100.", "single points of a molecule or a capped cluster in HSE06-D3(BJ), ωB97M-V, r²SCAN+rVV10, in a triple-zeta basis, in PySCF, 5 runs (10 to 24 atoms): 40 to 215 s each on 8 vCPUs (AMD EPYC)."]}